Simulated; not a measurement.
{"formula": "CeBrCl3", "space_group": "C2/m", "property": "orbital make-up of the electronic states", "method": {"name": "r²SCAN+rVV10, with Löwdin's projections of the states", "program": "our DFT code", "known_error": "In our tests on 61 crystals, our DFT code and VASP agreed within 0.05 eV on a centre and 1 point on a share nine times in ten, but another choice of orbitals often changes a share by 10 to 60% of itself, and typically moves a centre by 0.1 eV, or by 0.3 for an early metal's d and 0.7 for a metal's p."}, "notes": ["Our DFT code projects the states on free atoms' orbitals, made orthogonal by Löwdin's method, and our own script averages over energy, so counts and shares are approximate.", "A shell's centre is the mean energy of the middle 80% of its filled states, over all its element's atoms, and its marks are the means around their 10% and 90% points. Its count includes its share of the bonds, so a formally empty shell has one too.", "Energies are from the valence-band top, and states are counted down to −12 eV, or −17 for Ce 5d, Br 4p and Cl 3p. A shell may have gaps between its marks, so its centre is a mean and needn't be a level. Weight in a distant band can pull a mark far out, and the centre too.", "The shares of the highest filled and the lowest empty state are means over any states that are degenerate with them. Those within 0.3 eV can differ, since a flatter band nearby can outweigh that state.", "The rest of the states lies in shells that aren't named, such as most elements' outer s, or in no orbital, as between the atoms. Most metals' empty p shells aren't projected on, so their neighbours' counts and shares take in part of that weight.", "The d shell of Ce is wide enough to take in part of the neighbours' states, so its weight in the filled states can be too high.", "These states are calculated without spin–orbit coupling, which would split Br 4p and Ce 4f."], "caution": "The crystal's structure or ground state is in some doubt; see the notes after the results.", "values": {"filled_shells": {"Ce 5d": {"electrons_per_atom": 1.9, "centre_eV": null, "lower_mark_eV": null, "upper_mark_eV": -1.4}, "Ce 4f": {"electrons_per_atom": 1.0, "centre_eV": -1.27, "lower_mark_eV": -2.5, "upper_mark_eV": -0.4}, "Br 4p": {"electrons_per_atom": 5.2, "centre_eV": -1.32, "lower_mark_eV": -3.0, "upper_mark_eV": -0.4}, "Cl 3p": {"electrons_per_atom": 5.3, "centre_eV": -2.07, "lower_mark_eV": -3.4, "upper_mark_eV": -0.9}}, "shares_within_0.3_eV_of_the_valence_band_top_percent": {"Br 4p": 61, "Cl 3p": 27, "Ce 4f": 10, "Ce 5d": 2, "the rest": 1}, "shares_within_0.3_eV_of_the_conduction_band_bottom_percent": {"Ce 4f": 95, "Cl 3p": 3, "Br 4p": 1, "Ce 5d": 1}, "shares_of_the_highest_filled_state_percent": {"Br 4p": 52, "Cl 3p": 41, "Ce 4f": 5, "Ce 5d": 1, "the rest": 1}, "shares_of_the_lowest_empty_state_percent": {"Ce 4f": 98, "Cl 3p": 1, "Ce 5d": 1}}, "structure": {"cell": {"a": 11.384, "b": 8.323, "c": 7.538, "beta": 131.14}, "sites": [["Ce", "4i", 0.2417, 0, 0.1123], ["Br", "4i", 0.4415, 0, 0.6565], ["Cl", "4i", 0.0634, 0, 0.259], ["Cl", "8j", 0.2342, 0.19, 0.7853]], "relaxed_in": "r²SCAN+rVV10", "starting_structure": "a calculated one from the Alexandria database"}, "ground_state": {"method": "r²SCAN+rVV10", "program": "our DFT code", "energy_above_hull_meV_per_atom": 49, "magnetic_order": "none"}, "notes_on_the_results": {"notes": ["Part of Ce 5d lies far down, among the s bands, which pull its lower mark down to −14.0 eV, and can pull its centre too, which comes out at −4.15 eV, so neither is given as a value.", "The remaining notes are on the crystal's structure and ground state.", "At its size, the gap in r²SCAN+rVV10 is typically 20 to 40% too narrow, by our tests, and can be under half the real one."]}, "run_times": {"this_property": ["Our DFT code, r²SCAN+rVV10 single point with density of states (10 atoms, 6×6×6 k-mesh, 10×10×10 k-mesh for the density of states): 26 s on 16 vCPUs (AMD EPYC)."]}}